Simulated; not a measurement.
{"formula": "Y2ZrCo2", "space_group": "P4/mbm", "property": "magnetic ordering temperature, exchange couplings and magnons", "method": {"name": "r²SCAN linear response, with a classical Monte Carlo", "program": "The DFT code and UppASD 6.0.2"}, "notes": ["The spins are turned slightly, with all the electrons free to relax, and the energy is mapped on E = −Σ J e·e over pairs of unit vectors, so a positive J favours parallel spins.", "The model leaves out anisotropy, which can hold a collinear order against a small gain.", "The Curie–Weiss temperature is much rougher than an ordering temperature, and can have the wrong sign where couplings compete.", "A coupling's neighbours are the number of such pairs that an atom of its first site has, on average.", "The remaining notes are on the crystal's structure and ground state.", "r²SCAN puts the magnetic metals Cr, Fe and Co too low in energy beside many of their compounds, so one that has been made can seem unstable, most of all where that element is among its competing phases.", "r²SCAN can give a metal moments that are too large, or that the real one lacks, and can choose the wrong order."], "caution": "Some of these results are doubtful; see the notes after them.", "structure": {"cell": {"a": 6.711, "c": 4.575}, "sites": [["Y", "4g", 0.1776, 0.6776, 0], ["Zr", "2b", 0, 0, 0.5], ["Co", "4h", 0.3845, 0.8845, 0.5]], "relaxed_in": "r²SCAN", "starting_structure": "a calculated one from the Alexandria database"}, "values": {"neel_temperature_K": null, "mean_field_temperature_K": null, "curie_weiss_temperature_K": 207, "model_keeps_the_order": false, "magnon_bandwidth_meV": null, "mean_spins_by_hirshfeld_partitioning_μB": {"Co": 0.93}, "chief_couplings": [{"pair": "Co–Co", "distance_Å": 2.19, "neighbours": 1, "spins": "parallel", "J_meV": 71.6}, {"pair": "Co–Co", "distance_Å": 3.81, "neighbours": 4, "spins": "parallel", "J_meV": 5.6}, {"pair": "Co–Co", "distance_Å": 4.57, "neighbours": 2, "spins": "opposed", "J_meV": 0.9}, {"pair": "Co–Co", "distance_Å": 5.39, "neighbours": 2, "spins": "parallel", "J_meV": -22.9}, {"pair": "Co–Co", "distance_Å": 5.95, "neighbours": 4, "spins": "parallel", "J_meV": 4.0}, {"pair": "Co–Co", "distance_Å": 5.95, "neighbours": 8, "spins": "opposed", "J_meV": -0.6}, {"pair": "Co–Co", "distance_Å": 7.07, "neighbours": 4, "spins": "opposed", "J_meV": -1.1}]}, "ground_state": {"method": "r²SCAN", "program": "dft", "energy_above_hull_meV_per_atom": 155, "magnetic_order": "antiferromagnetic"}, "notes_on_the_results": {"notes": ["In this calculation it is a metal. The moment on Zr (0.60 μB) counts as induced, and not as a spin. Induced moments are by Hirshfeld's partitioning. The spins of Co are given the atoms' own moments, by Hirshfeld's partitioning, since the DFT code's figure for the moment that turns with each is much smaller, or of the other sign. The magnons depend on that choice, and are rough.", "All of one atom's couplings add up to: Co +63.8 meV. In such a sum each counts as positive where it favours this order. The model fades them out between 12 and 24 Å, and each sum is of the faded ones, though the chief couplings are given whole. In the model, parallel spins lie 5.2 meV per spin above this order, with the structure held.", "Cooled in UppASD, the model ends in a spiral or canted state, 31 meV per spin below this order. That gain is 49.5% of the cooled state's energy. In that state the Co–Co pairs at 3.81 Å that are parallel in this order have a mean cosine of 0.00, and the Co–Co pairs at 5.39 Å that are parallel in this order have a mean cosine of −1.00.", "In a classical Monte Carlo (UppASD) the cooled state orders at 185 K, against 489 K in mean field. Since that state isn't the collinear order that was calculated, neither of its temperatures is given as a value. Couplings from small turns may not hold so far from the calculated order, so they suggest only that turning some spins would lower it. In one direction its order has next to no stiffness, since its layers or chains are hardly coupled or since couplings cancel, and a lone layer or chain of such spins never quite orders. So the Monte Carlo's figure is only an estimate: the temperature at which the order spreads across the finite sample that was simulated, or across one of its layers. Whether and where the real crystal orders would depend on its anisotropy and on quantum fluctuations, which are left out.", "The response is on a k-mesh of 216 points, with a smearing of 0.1 eV.", "A metal's distant couplings converge slowly. In our test on 142 metals of up to 16 atoms, by the force theorem, a k-mesh 1.5 times as fine, with the couplings faded out by 36 Å, changed the mean-field temperature by a median 1%. It changed those stiffnesses and magnon speeds that we would give as values by a median 3%, and one in ten by over 14%, and it reversed the order's stability against small turns in 9 of the metals.", "The remaining notes are on the crystal's structure and ground state.", "Another structure of this formula, one from Alexandria in space group Immm, lies 54 meV per atom below the crystal."]}, "run_times": {"this_property": ["r²SCAN single point (20 atoms, 36 k-points, spin-polarised, light settings): 37 s on 4 vCPUs (Intel Xeon).", "r²SCAN single point with exchange couplings (20 atoms, 216 k-points, spin-polarised): 28 min on 16 vCPUs (Intel Xeon).", "UppASD, classical Heisenberg Monte Carlo temperature scan with the model's ground state (8 spins and 4,492 couplings per cell, supercells of some thousands of spins): 23 min on 4 vCPUs (AMD EPYC).", "Together these used 9.2 vCPU-hours."]}}